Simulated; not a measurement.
{"title": "A matched pair for the selective deposition of Ru: Ru(PhEt)(Et-chd), with no inhibitor, on Ru(0001) and on hydroxylated SiC", "precursor": "Ru(PhEt)(Et-chd) [(1-ethyl-1,4-cyclohexadiene)(ethylbenzene)ruthenium]", "co-reactant": "H₂ [hydrogen]", "series": ["Selective deposition: each precursor, with no inhibitor, on two surfaces. The first is bare Ru(0001), and the second is 4H-SiC(0001), with one OH on each top Si atom", "Selective deposition: Ru(PhEt)(Et-chd) [(1-ethyl-1,4-cyclohexadiene)(ethylbenzene)ruthenium], with no inhibitor, on two surfaces. The first is bare Ru(0001), and the second is each member in turn"], "method": "Plane-wave PAW DFT, on periodic slabs. Learned potentials quenched any glass and proposed the poses and paths, and r²SCAN+rVV10 refined the lowest, so it gives the structures, bond lengths and charges. The other functionals' energies are single points on those structures, with hybrids only where the slab has a gap. A lower pose or path may exist, and only a few sorts of first reaction were searched.", "known_errors": "Such calculations failed our test of whether they predict a measured selectivity. A kinetic rule, which we fixed beforehand, turned their energies into a call of growth on one surface, on the other, or with no selectivity. It was right for 22 of 50 published cases (44%), where always saying “no selectivity” is right for 25. Of the 25 selective cases it got 6 and had 3 backwards, and it called 9 of the other 25 selective. Where all the functionals agreed it was right for 19 of 38. On 24 further cases it got 11, as does that same guess. This tests the slabs, the energies and that rule together, and says nothing of any one energy's accuracy. The simpler comparisons of rates that are given here weren't tested themselves, and neither they nor the methods' agreement should be read as a forecast of whether or where a film grows. Each surface is one small, ideal patch, which is taken to stay as it is. A rate is that of the most reactive site that was found, however scarce, so a face with few such sites can seem as reactive as one with many. Steps, grain boundaries, dirt, later reactions, the precursor's decomposition in the gas and the growth of nuclei are left out, so a ratio of first steps' rates isn't a film's selectivity. This method's transition states missed our check against measurements: r²SCAN+rVV10 put 18 of 19, mostly of small molecules on silicon and metals, lower against the gas than experiments do, and was off by 0.38 eV on average (76% of their mean size, or 3.7 decades in a rate at 250 °C), and rev-vdW-DF2 by 0.30 eV (59%). A second check judged r²SCAN+rVV10's mean errors by pass marks that we fixed beforehand. Its measurements are mostly of small molecules, and its desorptions mostly of weakly bound ones, near 200 K. The 55 free-energy barriers to desorption from metals were 22% off, mostly too high, which passes, but is no better than guessing one value for all (rev-vdW-DF2 was 30% off, mostly too low, and misses). Without Au and Ag r²SCAN+rVV10's error is 32%, which would miss. The 31 on bare oxides and graphite were 18% off, which passes (rev-vdW-DF2 was 29% off, and misses). The 20 prefactors of desorption were 1.5 decades off, mostly too high, which only just passes, but is no better than guessing one value for all. The 16 free-energy barriers to a first reaction on metals were 26% off, mostly too low, which misses (rev-vdW-DF2 was 26% off, mostly too low, and misses). The 14 free-energy barriers to a layer's decomposition on metals were 51% off, mostly too high, which misses, and is no better than guessing one value for all (rev-vdW-DF2 was 50% off, and misses). The worst was four times too high, in a perfect layer that left its fragments no free site, and 3 more layers gave no value. The 10 chances that a precursor reacts at a collision were 4.2 decades off, too high in 8, which misses, and is no better than guessing one value for all (rev-vdW-DF2 was 4.0 decades off, too high in 8, and misses). About half of those references are our estimates from the dose that saturates a face, whereas the calculation is for its best site. The 12 chances that H₂ or CH₄ reacts at a collision with a metal were 1.6 decades off, too high in 12, which passes (rev-vdW-DF2 was 1.0 decades off, too high in 10, and passes). The 43 full layers' densities were 27% off, which misses. On metals the outcome was right for 42 of 43 molecules that react on heating, and 18 of 27 that leave whole, which misses. Another 5 of its slowest cases hadn't ended. No rate was checked for a precursor of Mo, Ru or Hf, on a native oxide, or for any precursor on a layer.", "definitions": "Energies are electronic ones, in eV, with no zero-point term. A binding energy, a top and a reaction energy count from the surface and the molecule apart, and are negative where they lie lower. A reaction's top is its highest saddle, or what stands in for one, and its products may lie higher still. Its barrier is that top above the whole molecule's bound state, as it's given. No barrier was searched between that state and the gas or a path's start, so the desorption barrier is taken as the binding's size. A reaction's values are those of the site where its path was followed, and its product may lie lower at another. A table of the fastest reaction's rates takes each method's own fastest at each temperature. A star marks what is bound to the surface, and ·H a molecule or ligand that has taken up a hydrogen.", "rates": {"about": "Rates are by transition-state theory, from each named method's energies on r²SCAN+rVV10's structures, with a value for each temperature. The spread is the range of the methods' logarithms. rev-vdW-DF2 and optB88-vdW are close kin, so their agreement shows little. Gases are ideal, with their translation, rigid rotation, symmetry number and spin. Calculated vibrations are r²SCAN+rVV10's harmonic ones, of the whole molecule and of the surface's light atoms that it engages. A small imaginary one counts as real, and any under 50 cm⁻¹ is raised to that. Estimated vibrations come from a rule of ours, which turns a gas's rigid motions into soft vibrations and is fitted to calculated ones, so their prefactors are only typical ones. On 919 calculated states, most of them outside that fit, it misses the free energy's thermal part by 12% on average (about 13-fold in a rate at 280 °C), and by far more with bulky ligands, so it's shifted to match a like calculated state where there is one. Every site is taken to cover 0.2 nm², to match the calculated one, to ignore its neighbours and to trap each molecule that strikes it while it's empty. Desorption follows from that by detailed balance. “At once” marks a constant over kT/h, about 10¹³ s⁻¹, where this theory fails and no spread is given. A reaction's rate is how fast an unreacted site is converted for good, if that were its only reaction. A product can fall back until its by-product leaves, or until a further step uses it up, which is assumed to take a second. Only the time that a site spends unreacted is counted, so a rate can exceed that step's. An H atom that splits off an arriving molecule on a metal is assumed not to return. The rate includes the wait for a molecule, so it can't exceed the collisions, and methods that all reach that limit may still differ on the barrier. Tunnelling, other conformers and a weakly bound molecule's free gliding are left out, so the spread isn't the whole error. These are single steps on an ideal face, and not rates of growth.", "celsius": [150, 250, 350], "pressures_Pa": {"precursor": 10, "co-reactant": 100}}, "surfaces": {"Ru(0001)": {"is": "bare Ru(0001)", "work_function_eV": {"r²SCAN+rVV10": 5.15}}, "hydroxylated SiC": {"is": "4H-SiC(0001), with one OH on each top Si atom", "note": "The full, ordered layer is an idealised ending. It ends on a hexagonally stacked bilayer, which is one of this polytype's two sorts of terrace.", "slab's_band_edges_from_the_vacuum_eV": {"r²SCAN+rVV10": {"highest_filled": -5.78, "lowest_empty": -3.0}, "HSE06-D3(BJ)": {"highest_filled": -6.28, "lowest_empty": -2.91}}}}, "precursor_on_the_clean_surfaces": {"Ru(0001)": {"cell": "1.01 nm², 64 atoms before the gas, 3×3 k-points and 510 eV", "doubts": ["Some of these results are doubtful; see the notes after them."], "whole_molecule": {"held_by": "4 bonds between its Ru and the face's Ru and 4 bonds between its C and the face's Ru", "shortest_distances_Å": {"its Ru to the face's Ru": 2.38, "its C to the face's Ru": 2.14}, "its_most_stretched_bond": "Ru–C, by 91%", "bader_charge_of_the_bound_molecule_e": -0.54, "binding_energy_eV": {"r²SCAN+rVV10": -3.4, "rev-vdW-DF2": -2.82, "optB88-vdW": -2.79, "spread": "0.61 eV (18%)"}, "vibrations": "calculated", "desorption": {"log10_prefactor_per_second_at_250_C": 18.6, "log10_rate_constant_per_second": {"r²SCAN+rVV10": [-23.3, -15.2, -9.8], "rev-vdW-DF2": [-16.3, -9.6, -5.1], "optB88-vdW": [-16.0, -9.3, -4.9], "spread": [7.3, 5.9, 4.9]}}}, "fastest_reaction_by_r²SCAN+rVV10_at_250_C": {"equation": "Ru(PhEt)(Et-chd) → Ru(PhEt)* + Et-chd*", "doubts": ["Some of these results are doubtful; see the notes after them."], "sort": "scission of its Ru–Et-chd bond", "lengths_at_its_top_Å": {"Ru–C, parting": 2.86}, "bader_charge_of_the_gas's_atoms_at_its_end_e": -0.43, "barrier_eV": {"r²SCAN+rVV10": 1.29, "rev-vdW-DF2": 1.16, "optB88-vdW": 0.97, "spread": "0.32 eV (25%)"}, "top_eV": {"r²SCAN+rVV10": -2.11, "rev-vdW-DF2": -1.66, "optB88-vdW": -1.82, "spread": "0.45 eV (21%)"}, "reaction_energy_eV": {"r²SCAN+rVV10": -4.92, "rev-vdW-DF2": -4.2, "optB88-vdW": -4.24, "spread": "0.72 eV (15%)"}, "vibrations": "calculated", "log10_prefactor_per_second_at_250_C": 14.5, "notes_on_the_results": {"doubts": ["Its saddle is that of one stage of the reaction, and wasn't joined to the reactants and the product, so a higher one may lie on the way.", "On its path the molecule comes near its periodic image, so the values include that contact."]}}, "log10_rate_of_the_fastest_reaction_per_site_per_second": {"r²SCAN+rVV10": [-2.0, 1.2, 3.3], "rev-vdW-DF2": [-0.3, 2.5, 3.9], "optB88-vdW": [1.9, 3.9, 4.1], "spread": [3.9, 2.7, 0.8]}, "notes_on_the_results": {"doubts": ["The bound molecule comes within 2.3 Å of its periodic image, so its energy includes that contact.", "The bound molecule has a bond far longer than in the gas (Ru–C, by 91%), so it's only loosely called whole. Its binding, and the barriers that count from it, are those of a molecule that has already opened or partly come apart."]}}, "hydroxylated SiC": {"cell": "0.98 nm², 132 atoms before the gas, 1×1 k-points and 540 eV", "doubts": ["Some of these results are doubtful; see the notes after them."], "whole_molecule": {"held_by": "no bond or hydrogen bond, going by distances", "shortest_distances_Å": {"its H to the face's H": 2.04}, "its_most_stretched_bond": "Ru–C, by 3%", "bader_charge_of_the_bound_molecule_e": 0.02, "binding_energy_eV": {"r²SCAN+rVV10": -0.9, "rev-vdW-DF2": -0.77, "optB88-vdW": -1.14, "HSE06-D3(BJ)": -0.93, "spread": "0.37 eV (41%)"}, "vibrations": "calculated", "desorption": {"log10_prefactor_per_second_at_250_C": 18.1, "log10_rate_constant_per_second": {"r²SCAN+rVV10": [8.7, 10.5, 11.7], "rev-vdW-DF2": [10.2, 11.7, 12.7], "optB88-vdW": [5.7, 8.1, 9.7], "HSE06-D3(BJ)": [8.3, 10.2, 11.4], "spread": [4.5, 3.6, 3.0]}}}, "fastest_reaction_by_r²SCAN+rVV10_at_250_C": {"equation": "Ru(PhEt)(Et-chd) → Ru(PhEt)* + Et-chd, with further changes of bonds", "doubts": ["Some of these results are doubtful; see the notes after them."], "sort": "loss of its Et-chd to the gas", "lengths_at_its_top_Å": {"Ru–C, parting": 3.15, "Ru–O, forming": 2.26}, "barrier_eV": {"r²SCAN+rVV10": 2.77, "rev-vdW-DF2": 2.82, "optB88-vdW": 2.62, "HSE06-D3(BJ)": 2.75, "spread": "0.20 eV (7%)"}, "top_eV": {"r²SCAN+rVV10": 1.87, "rev-vdW-DF2": 2.05, "optB88-vdW": 1.48, "HSE06-D3(BJ)": 1.82, "spread": "0.57 eV (30%)"}, "reaction_energy_with_the_by_product_in_the_gas_eV": {"r²SCAN+rVV10": 1.78, "rev-vdW-DF2": 1.89, "optB88-vdW": 1.59, "HSE06-D3(BJ)": 1.8, "ωB97M-V": 1.69, "spread": "0.30 eV (17%)"}, "the_same_with_the_product_settled_to_a_lower_form_which_the_rates_do_not_use_eV": {"r²SCAN+rVV10": 0.73, "rev-vdW-DF2": 0.93, "optB88-vdW": 0.6, "HSE06-D3(BJ)": 0.76, "ωB97M-V": 0.61, "spread": "0.33 eV (45%)"}, "vibrations": "calculated and estimated", "log10_prefactor_per_second_at_250_C": 12.8, "notes_on_the_results": {"doubts": ["A constrained structure stands in for its transition state, so its rate is rough.", "Bonds other than its own changed too, and the energies include that."]}}, "log10_rate_of_the_fastest_reaction_per_site_per_second": {"r²SCAN+rVV10": [-21.1, -19.6, -16.6], "rev-vdW-DF2": [-23.6, -21.3, -18.1], "optB88-vdW": [-17.3, -15.8, -13.4], "HSE06-D3(BJ)": [-22.0, -19.1, -16.2], "spread": [6.3, 5.5, 4.7]}, "other_reactions": [{"equation": "O–H* + Ru(PhEt)(Et-chd) → O–Ru(PhEt)(Et-chd·H)*", "doubts": ["Some of these results are doubtful; see the notes after them."], "r²SCAN+rVV10": {"top_eV": 1.11, "reaction_energy_eV": 0.42}, "notes_on_the_results": {"doubts": ["At 250 °C its product mostly falls back.", "On its path the molecule comes near its periodic image, so the values include that contact."]}}, {"equation": "O–H* + Ru(PhEt)(Et-chd) → O–Ru(Et-chd)(PhEt·H)*", "doubts": ["Some of these results are doubtful; see the notes after them."], "r²SCAN+rVV10": {"top_eV": 1.34, "reaction_energy_eV": 0.67}, "notes_on_the_results": {"doubts": ["At 250 °C its product mostly falls back.", "On its path the molecule comes near its periodic image, so the values include that contact."]}}], "notes_on_the_results": {"doubts": ["The bound molecule comes within 2.6 Å of its periodic image, so its energy includes that contact."]}}}, "co_reactant_on_the_clean_surface": {"Ru(0001)": {"cell": "1.01 nm², 64 atoms before the gas, 3×3 k-points and 510 eV", "doubts": ["Some of these results are doubtful; see the notes after them."], "whole_molecule": {"held_by": "2 bonds between its H and the face's Ru", "shortest_distances_Å": {"its H to the face's Ru": 1.7}, "its_most_stretched_bond": "H–H, by 28%", "bader_charge_of_the_bound_molecule_e": -0.07, "binding_energy_eV": {"r²SCAN+rVV10": -0.68, "rev-vdW-DF2": -0.51, "optB88-vdW": -0.43, "spread": "0.25 eV (37%)"}, "vibrations": "calculated", "desorption": {"log10_prefactor_per_second_at_250_C": 14.7, "log10_rate_constant_per_second": {"r²SCAN+rVV10": [7.1, 8.5, 9.5], "rev-vdW-DF2": [9.1, 10.2, 10.9], "optB88-vdW": [10.1, 11.0, 11.6], "spread": [3.0, 2.5, 2.1]}}}, "fastest_reaction_by_r²SCAN+rVV10_at_250_C": {"equation": "H₂ → H* + H*", "doubts": ["Some of these results are doubtful; see the notes after them."], "sort": "scission of its H–H bond", "lengths_at_its_top_Å": {"H–H, parting": 1.17}, "bader_charge_of_the_gas's_atoms_at_its_end_e": -0.56, "barrier_eV": {"r²SCAN+rVV10": 0.02, "rev-vdW-DF2": 0.03, "optB88-vdW": 0.04, "spread": "0.02 eV"}, "top_eV": {"r²SCAN+rVV10": -0.66, "rev-vdW-DF2": -0.48, "optB88-vdW": -0.38, "spread": "0.28 eV (42%)"}, "reaction_energy_eV": {"r²SCAN+rVV10": -1.38, "rev-vdW-DF2": -1.17, "optB88-vdW": -1.04, "spread": "0.34 eV (25%)"}, "vibrations": "calculated", "notes_on_the_results": {"doubts": ["By r²SCAN+rVV10 at 250 °C its H could return within a second, so its rate holds only if that H is carried off."]}}, "log10_rate_of_the_fastest_reaction_per_site_per_second": {"r²SCAN+rVV10": [6.3, 6.2, 6.2], "rev-vdW-DF2": [6.3, 6.2, 6.2], "optB88-vdW": [6.3, 6.2, 6.2], "spread": [0.0, 0.0, 0.0]}, "notes_on_the_results": {"doubts": ["The bound molecule has a bond far longer than in the gas (H–H, by 28%), so it's only loosely called whole."]}}}, "comparison": {"about": "These are calculated steps on ideal slabs, and no forecast of whether or where a film grows, even where the methods agree. A rule that we built on such steps called 22 of 50 published cases of selective deposition rightly (44%), where always saying “no selectivity” gets 25. What follows comes from the same states as the rates above. The precursor's uptake is how often an empty site gains it for at least a second. Where the bound molecule stays that long, every collision is assumed to count, less any that a calculated saddle before that state turns back. Otherwise it's the collisions times the chance of its likeliest reaction that leaves its central atom there. It has a range where a product can fall back or carry that atom off, or where the whole molecule, if it ignored its neighbours, would fill most sites but leaves within a second, as the further step that uses that state up takes a second or no time. Where r²SCAN+rVV10 has a by-product leave within that second, its calculated exit is the further step, and gives no range.", "log10_of_the_precursor's_uptake_on_Ru(0001)_over_that_on_hydroxylated SiC": {"r²SCAN+rVV10": ["18.3 to 25.3", "15.9 to 23.7", "14.1 to 20.7"], "rev-vdW-DF2": ["19.9 to 27.8", "17.1 to 25.4", "15.2 to 22.2"], "optB88-vdW": ["14.2 to 21.4", "12.5 to 19.9", "11.3 to 17.5"], "spread": [6.4, 5.5, 4.7]}, "at_250_C": "By r²SCAN+rVV10, on Ru(0001) the precursor binds by 3.4 eV and stays, and is assumed to be taken up at every collision, which is an upper limit, as any barrier on its way in is left out. On Ru(0001) its bound state already has a bond far longer than in the gas, and so is partly reacted. On hydroxylated SiC the precursor is taken up by reacting (Ru(PhEt)(Et-chd) → Ru(PhEt)* + Et-chd, with further changes of bonds), at under 10^-10 s⁻¹. On hydroxylated SiC the top is no saddle, so the rate is rough. On hydroxylated SiC that reaction may have an easier way than the one that is given, so the rate may be too low. Its calculated uptake is at least tenfold faster on Ru(0001) by all 3 methods."}}